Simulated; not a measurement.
{"material": "amorphous SiO₂/largely crystalline HfO₂ with an oxide layer of Na", "family": "dipole layers between amorphous silica and largely crystalline hafnia", "design": {"dopant": "Na", "codopant": null, "share": 50}, "added_cations_1e14_per_cm2": {"Na": 7.26}, "method": "Learned potentials made this structure. NEP89 quenched the two films, and PET-MAD relaxed them, and then, with every mass set to 25 u, melted the middle of the stack at 5000 K, held it at 3200 K for 4.5 ps, cooled it to 1400 K in 9 ps and then to 100 K, and relaxed it. r²SCAN at 500 eV (PAW, Γ point, dipole correction) then relaxed it for up to 12 steps, towards 0.12 eV/Å. Atoms tagged 0 stayed where the potentials put them, and those tagged 2 moved as one body. The undoped stacks' and crystalline oxides' values were calculated beforehand in the DFT code, with the same PAW files. A threshold shift is the vacuum step of a blank, which is the same stack with a layer of HfO₂, less this stack's.", "check_against_measurements": "This method missed its check: for six elements, differences between mean shifts were 0.32 V off, where 0.25 was allowed and predicting no change gives 0.44. That supports a large change's direction, and not its size. The other quantities are unchecked. No measured shift was compared for Na.", "limits": "There is no silicon channel, gate metal or fixed charge, and the layer was put at the interface by hand. The potentials have no explicit long-range electrostatics. PET-MAD's energies favour large dipoles more than r²SCAN's do, so it probably exaggerates differences between layers. The slab's free faces can set its gap. The melt's height is fixed by an assumed volume for each oxide, which the added thickness mostly repeats.", "note": "This is one small glass. Its step scatters from glass to glass by 0.6 to 1.2 V, depending on the layer, so only the mean of many is a prediction. A state's shares are as the DFT code divides it among the atoms, and another division would give other shares.", "zero_of_the_shifts": "The blank only adds HfO₂ to HfO₂, which should shift nothing, yet its vacuum step lies 0.26 ± 0.05 V from that of the stack with no layer, for an unknown cause. So the zero of these shifts is unsure by about that much, and those from the blank were mostly more negative than the measured ones.", "threshold_shift_of_all_cells_V": {"mean": -1.595, "standard_error": 0.097, "cells": 127, "mean_from_the_stack_with_no_layer": -1.33}, "r2SCAN": {"vacuum_step_hafnia_less_silica_eV": 0.142, "slab_gap_eV": 3.489, "highest_filled_state_shares": {"O": 0.92, "Si": 0.0, "Hf": 0.05, "Na": 0.02}, "lowest_empty_state_shares": {"O": 0.64, "Si": 0.23, "Hf": 0.01, "Na": 0.11}, "threshold_shift_V": -1.564, "largest_force_left_eV_per_angstrom": 0.623, "dopants": {"Na": {"effective_coordination_number": 3.6, "oxygen_bond_angstrom": 2.326, "share_of_its_oxygens_on_Si": 0.64, "share_of_its_oxygens_on_Hf": 0.44}}, "Si_O_Si_bridges": 45, "oxygens_on_one_Si": 6, "O_O_bonds": 0}, "structure_from_the_learned_potentials": {"cell_angstrom": [10.5, 10.5, 28.0], "elements": "O O Si O O O O O O Si Si O Si Si Si O O O Si O O O Si O O O Si Si O O Si O O O Si O Si O O Si O O O O O Si O Si O Si Si O O Si Si Si O O O O O Si O O O O Si Si O O O O Hf Hf O Hf O O Hf O Hf O O Hf Hf O Hf O Hf O O O O O O Hf O O O O O Hf O Hf O O Hf Hf O O Hf O O O O O O O O O Hf O O O O Hf O O Hf Hf Hf O O Hf O Hf Hf O O O O O Hf O O Na Na O Na Na O Na O Na Na Na", "tags": "100001000111110101000100000111101001000111011101100111001001000100101010111212121111222121222211111122111121212122212122121122121111222222221122111111111111", "positions_angstrom": [[5.405, 4.388, 10.105], [2.27, 1.735, 8.316], [4.449, 5.534, 6.119], [8.019, 7.15, 5.126], [8.524, 3.012, 6.351], [10.274, 5.264, 10.376], [5.318, 6.712, 5.378], [0.569, 9.319, 8.566], [6.514, 10.289, 7.616], [2.72, 0.66, 9.562], [1.382, 8.91, 11.425], [5.976, 8.876, 9.818], [1.354, 4.397, 14.16], [2.849, 2.474, 14.119], [6.81, 8.898, 8.434], [10.42, 2.587, 10.812], [5.598, 1.404, 5.754], [8.369, 8.98, 9.052], [6.651, 0.181, 6.018], [6.735, 7.722, 7.324], [9.37, 0.597, 7.77], [3.782, 1.565, 10.411], [8.494, 4.187, 7.463], [1.124, 5.967, 8.242], [9.398, 8.479, 6.817], [2.342, 7.92, 7.095], [1.857, 1.486, 6.729], [9.613, 3.734, 10.131], [7.737, 9.662, 11.847], [0.271, 9.284, 12.47], [6.551, 3.936, 11.197], [7.057, 4.287, 8.164], [4.182, 5.974, 12.741], [2.818, 5.676, 6.025], [5.484, 4.293, 8.508], [1.478, 2.892, 13.311], [4.62, 2.615, 6.251], [8.17, 0.663, 5.582], [8.886, 5.684, 7.047], [6.293, 9.204, 11.431], [3.966, 2.001, 13.008], [5.974, 7.76, 12.149], [1.88, 10.378, 6.497], [2.615, 8.013, 12.093], [1.849, 10.371, 10.735], [1.014, 6.178, 9.865], [4.791, 5.529, 7.714], [2.734, 6.379, 12.184], [5.188, 10.382, 11.916], [1.972, 9.331, 7.73], [1.638, 6.504, 6.775], [8.06, 3.844, 10.67], [0.059, 4.518, 14.993], [5.76, 6.385, 12.995], [9.27, 1.555, 6.447], [6.573, 7.714, 5.704], [0.751, 7.704, 10.4], [0.367, 1.914, 6.17], [4.869, 4.063, 5.519], [1.641, 5.666, 13.145], [4.868, 2.918, 7.853], [9.285, 6.987, 6.165], [3.149, 9.836, 8.722], [6.538, 5.058, 12.357], [9.59, 3.572, 8.491], [6.321, 9.27, 5.232], [4.783, 1.438, 11.712], [9.541, 9.507, 8.073], [2.929, 1.365, 15.261], [3.066, 2.214, 5.932], [2.391, 5.736, 10.675], [0.346, 6.641, 5.774], [4.873, 4.473, 18.813], [8.414, 4.475, 18.711], [10.058, 0.434, 19.235], [3.084, 0.749, 21.336], [8.411, 0.572, 17.18], [8.334, 9.841, 20.858], [4.844, 9.707, 18.722], [6.583, 7.436, 22.871], [10.071, 1.799, 17.712], [8.298, 5.873, 17.213], [10.127, 5.683, 19.141], [6.758, 1.835, 17.308], [10.084, 5.997, 21.348], [3.08, 4.623, 22.821], [8.338, 3.332, 22.444], [4.779, 8.276, 17.178], [4.836, 8.584, 22.442], [7.804, 8.486, 16.947], [1.336, 7.113, 21.055], [4.833, 1.868, 21.051], [4.835, 7.115, 21.053], [3.082, 9.873, 22.804], [1.596, 8.258, 17.04], [8.243, 9.601, 18.622], [1.236, 2.908, 17.248], [2.918, 3.996, 14.79], [4.825, 0.692, 17.246], [6.618, 5.774, 19.214], [10.083, 7.435, 22.87], [3.084, 5.996, 21.348], [3.014, 0.479, 19.119], [1.321, 4.381, 18.699], [6.124, 2.553, 15.661], [8.534, 3.09, 17.169], [6.583, 5.999, 21.345], [2.87, 1.58, 17.344], [10.088, 2.182, 22.864], [6.594, 0.474, 19.145], [8.334, 8.587, 22.443], [6.246, 6.488, 14.502], [8.339, 4.591, 20.865], [1.338, 1.867, 21.046], [1.33, 9.838, 20.857], [6.486, 3.29, 18.676], [6.586, 9.879, 22.814], [3.082, 8.455, 19.102], [4.84, 9.84, 20.858], [10.089, 4.625, 22.822], [1.276, 9.518, 18.7], [3.084, 2.179, 22.871], [4.819, 5.717, 17.231], [3.086, 5.708, 19.247], [4.83, 4.589, 20.865], [4.834, 3.332, 22.446], [6.515, 8.437, 19.092], [6.585, 4.626, 22.816], [3.118, 7.068, 17.661], [6.525, 7.113, 17.566], [10.216, 6.978, 17.061], [3.365, 3.224, 18.453], [8.333, 7.116, 21.054], [10.086, 0.748, 21.338], [6.584, 2.185, 22.867], [1.334, 8.582, 22.442], [6.584, 0.75, 21.339], [3.087, 7.433, 22.874], [10.084, 9.877, 22.813], [8.336, 1.867, 21.051], [10.001, 8.455, 18.547], [1.17, 0.407, 17.226], [1.337, 3.331, 22.444], [1.334, 4.587, 20.863], [1.458, 5.765, 17.242], [8.391, 4.478, 15.266], [0.948, 9.026, 14.726], [9.962, 7.554, 15.317], [9.123, 7.995, 11.388], [7.967, 8.161, 14.674], [10.094, 3.2, 19.148], [5.089, 4.562, 15.244], [6.071, 2.419, 11.603], [5.092, 0.661, 14.876], [1.988, 3.301, 11.093], [9.613, 0.71, 11.832]]}, "structure_after_r2SCAN": {"cell_angstrom": [10.5, 10.5, 28.0], "elements": "O O Si O O O O O O Si Si O Si Si Si O O O Si O O O Si O O O Si Si O O Si O O O Si O Si O O Si O O O O O Si O Si O Si Si O O Si Si Si O O O O O Si O O O O Si Si O O O O Hf Hf O Hf O O Hf O Hf O O Hf Hf O Hf O Hf O O O O O O Hf O O O O O Hf O Hf O O Hf Hf O O Hf O O O O O O O O O Hf O O O O Hf O O Hf Hf Hf O O Hf O Hf Hf O O O O O Hf O O Na Na O Na Na O Na O Na Na Na", "tags": "100001000111110101000100000111101001000111011101100111001001000100101010111212121111222121222211111122111121212122212122121122121111222222221122111111111111", "positions_angstrom": [[5.399, 4.43, 10.104], [2.27, 1.735, 8.316], [4.449, 5.534, 6.119], [8.019, 7.15, 5.126], [8.524, 3.012, 6.351], [10.356, 5.146, 10.394], [5.318, 6.712, 5.378], [0.569, 9.319, 8.566], [6.514, 10.289, 7.616], [2.75, 0.651, 9.55], [1.36, 8.924, 11.387], [5.971, 8.834, 9.819], [1.053, 4.356, 13.806], [2.514, 2.392, 13.728], [6.81, 8.898, 8.434], [10.239, 2.417, 10.704], [5.598, 1.404, 5.754], [8.352, 9.017, 9.034], [6.651, 0.181, 6.018], [6.735, 7.722, 7.324], [9.37, 0.597, 7.77], [3.908, 1.52, 10.267], [8.494, 4.187, 7.463], [1.124, 5.967, 8.242], [9.398, 8.479, 6.817], [2.342, 7.92, 7.095], [1.857, 1.486, 6.729], [9.553, 3.689, 10.135], [7.732, 9.432, 11.934], [0.274, 9.336, 12.43], [6.52, 3.99, 11.224], [7.057, 4.287, 8.164], [4.061, 5.897, 12.747], [2.818, 5.676, 6.025], [5.484, 4.293, 8.508], [1.323, 3.002, 12.787], [4.62, 2.615, 6.251], [8.17, 0.663, 5.582], [8.886, 5.684, 7.047], [6.274, 9.133, 11.437], [3.779, 2.025, 12.759], [5.766, 7.767, 12.197], [1.88, 10.378, 6.497], [2.612, 8.029, 12.029], [1.877, 10.392, 10.724], [0.994, 6.169, 9.865], [4.791, 5.529, 7.714], [2.661, 6.394, 12.136], [5.244, 10.407, 11.9], [1.972, 9.331, 7.73], [1.638, 6.504, 6.775], [8.029, 3.976, 10.696], [-0.37, 4.412, 14.374], [5.599, 6.39, 13.028], [9.27, 1.555, 6.447], [6.573, 7.714, 5.704], [0.709, 7.681, 10.409], [0.367, 1.914, 6.17], [4.869, 4.063, 5.519], [1.498, 5.778, 13.075], [4.868, 2.918, 7.853], [9.285, 6.987, 6.165], [3.149, 9.836, 8.722], [6.452, 5.078, 12.436], [9.59, 3.572, 8.491], [6.321, 9.27, 5.232], [4.802, 1.455, 11.646], [9.541, 9.507, 8.073], [2.355, 1.158, 14.702], [3.066, 2.214, 5.932], [2.402, 5.745, 10.624], [0.346, 6.641, 5.774], [4.301, 4.304, 18.211], [7.839, 4.282, 18.097], [9.489, 0.245, 18.631], [2.514, 0.55, 20.726], [7.859, 0.324, 16.543], [7.764, 9.642, 20.248], [4.298, 9.469, 18.115], [6.012, 7.237, 22.261], [9.5, 1.612, 17.121], [7.814, 5.629, 16.57], [9.553, 5.501, 18.54], [6.206, 1.598, 16.709], [9.513, 5.798, 20.738], [2.51, 4.424, 22.211], [7.767, 3.133, 21.834], [4.208, 8.094, 16.505], [4.265, 8.385, 21.832], [7.434, 8.209, 16.409], [0.765, 6.914, 20.445], [4.262, 1.668, 20.441], [4.264, 6.916, 20.443], [2.512, 9.674, 22.194], [1.04, 8.086, 16.479], [7.697, 9.391, 18.057], [0.659, 2.721, 16.672], [2.5, 3.812, 14.598], [4.242, 0.486, 16.696], [6.065, 5.59, 18.552], [9.512, 7.236, 22.26], [2.514, 5.797, 20.738], [2.406, 0.295, 18.53], [0.732, 4.225, 18.093], [5.562, 2.181, 15.018], [7.958, 2.868, 16.557], [6.013, 5.8, 20.735], [2.306, 1.408, 16.809], [9.518, 1.983, 22.254], [6.055, 0.282, 18.536], [7.764, 8.388, 21.833], [5.952, 6.496, 14.564], [7.769, 4.392, 20.255], [0.768, 1.668, 20.436], [0.759, 9.639, 20.247], [5.887, 3.106, 18.003], [6.016, 9.68, 22.204], [2.553, 8.262, 18.498], [4.269, 9.64, 20.248], [9.518, 4.426, 22.212], [0.73, 9.336, 18.124], [2.514, 1.98, 22.261], [4.223, 5.513, 16.616], [2.503, 5.528, 18.632], [4.259, 4.39, 20.255], [4.263, 3.133, 21.836], [5.943, 8.246, 18.384], [6.014, 4.426, 22.206], [2.561, 6.88, 17.051], [6.002, 6.883, 16.8], [9.618, 6.871, 16.443], [2.798, 3.04, 17.881], [7.762, 6.917, 20.444], [9.516, 0.548, 20.728], [6.014, 1.986, 22.257], [0.764, 8.383, 21.832], [6.014, 0.551, 20.729], [2.516, 7.234, 22.264], [9.513, 9.678, 22.203], [7.765, 1.668, 20.441], [9.476, 8.263, 18.008], [0.596, 0.21, 16.611], [0.766, 3.132, 21.834], [0.764, 4.388, 20.253], [0.858, 5.606, 16.63], [7.994, 4.293, 14.67], [0.559, 9.311, 14.65], [9.486, 7.536, 14.678], [9.394, 7.532, 12.471], [7.653, 8.812, 14.315], [9.506, 3.018, 18.545], [4.708, 4.265, 14.775], [6.074, 2.462, 11.605], [4.416, 0.161, 14.448], [1.878, 3.279, 10.644], [9.45, 0.52, 11.619]]}, "run_times": ["melt and quench of 2 cells with the learned potential PET-MAD, 64 runs (156 atoms): 2,113 to 5,849 s each on 4 vCPUs (AMD EPYC, Intel Xeon).", "r²SCAN relaxation, 127 runs (156 atoms): 108 to 734 s each on 16 vCPUs (AMD EPYC, Intel Xeon).", "HSE06 single point, 4 runs (156 atoms): 373 to 751 s each on 16 vCPUs (AMD EPYC, Intel Xeon)."]}